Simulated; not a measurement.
{"formula": "MnFe3", "space_group": "P-6m2", "property": "electric field gradients and quadrupole couplings", "method": {"name": "r²SCAN", "program": "dft", "known_error": "In our tests on 74 crystals, none a known magnet or with a U, 83 quadrupole couplings lay typically 10% from the measured ones, but small ones can be far off, and in four salts with nearly degenerate d orbitals Fe's Mössbauer splittings were mostly 1.6 to 3 times too large."}, "notes": ["The gradients are for atoms at rest. Vzz is the tensor's principal value of largest size. A coupling is the size of eQVzz/h, for the isotope's tabulated quadrupole moment Q (Stone, IAEA, INDC(NDS)-0833, 2021). A site's number counts its element's sites in the structure's order.", "The gradients are those of the magnetic state, whose order, uneven filling of the orbitals or slight distortion can give a site a gradient or an asymmetry that the structure's symmetry forbids. Where it makes a site's atoms differ, the largest is given. An NQR line leaves out the hyperfine field of that order, which would split it.", "The remaining notes are on the crystal's structure and ground state.", "r²SCAN puts the magnetic metals Cr, Fe and Co too low in energy beside many of their compounds, so one that has been made can seem unstable, most of all where that element is among its competing phases.", "r²SCAN can give a metal moments that are too large, or that the real one lacks, and can choose the wrong order."], "caution": "Some of these results are doubtful; see the notes after them.", "values": {"sites": {"Mn": {"Vzz_1e21_V_per_m2": -0.17, "asymmetry": 0.0, "Vzz_axis": "along c", "isotope": "55Mn", "quadrupole_coupling_size_MHz": 1.35, "highest_NQR_line_MHz": 0.405}, "Fe1": {"Vzz_1e21_V_per_m2": -0.74, "asymmetry": 0.0}, "Fe2": {"Vzz_1e21_V_per_m2": 0.45, "asymmetry": 0.0}}}, "structure": {"cell": {"a": 2.607, "c": 8.757}, "sites": [["Mn", "1a", 0, 0, 0], ["Fe", "1b", 0, 0, 0.5], ["Fe", "2h", "1/3", "2/3", 0.25]], "relaxed_in": "r²SCAN", "starting_structure": "a calculated one from the Alexandria database"}, "ground_state": {"method": "r²SCAN", "program": "dft", "energy_above_hull_meV_per_atom": 193, "magnetic_order": "ferromagnetic"}, "notes_on_the_results": {"notes": ["By Löwdin's projections, Mn's d orbitals hold 5.77 electrons, and dxy + dx²−y² − (dxz + dyz)/2 − dz² is +0.02, with z along the axis of Vzz. These counts move charge from anions to cations, so they compare only between sites with like neighbours, and to about 0.03 electron. A positive imbalance makes Vzz more positive, but uneven p orbitals, which aren't counted, often outweigh it.", "At Fe1 and Fe2, a coarser mesh of k-points may change the gradient by up to a quarter, or by 0.04 × 10²¹ V/m² where it is small.", "The remaining notes are on the crystal's structure and ground state.", "Another structure of this formula, one from the Materials Project in space group P4/mmm, lies 113 meV per atom below the crystal."]}, "run_times": {"this_property": ["r²SCAN single point with electric field gradients, 2 runs (4 atoms, spin-polarised): 55 s (9,610 k-points) and 97 s (24,037 k-points) on 16 vCPUs (Intel Xeon).", "r²SCAN single point (4 atoms, 5,000 k-points, spin-polarised): 2.0 min on 4 vCPUs (Intel Xeon).", "Together these used 48 vCPU-minutes."]}}